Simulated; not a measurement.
{"material": "amorphous BScO₃ on GaN", "family": "amorphous insulators on GaN and silicon carbide", "design": {"channel": "GaN", "host": "B", "guest": "Sc", "share": 0.5, "nitrogen": 0}, "what": "one periodic stack of amorphous BScO₃ and GaN(0001), with two interfaces", "formula": "Ga120Sc25B25H18N120O84", "method": "Quenched from the melt with the learned potential PET-MAD, and partly relaxed in r²SCAN with the channel's inner planes held. The barriers use this stack's line-up, HSE06 edges for the channel, and dielectric-dependent PBE0 edges for the vibrating glass. The channel is two mirrored halves, whose backs are capped with hydrogen and face each other across a gap.", "check_against_measurements": {"summary": "Barriers for holes were compared with 18 photoemission values from three groups, mostly of simple oxides on GaN. A change of insulator within one group's values was 0.63 eV off, against 1.03 eV for predicting no change, but among the metal oxides alone it was hardly better than predicting no change. Barriers for electrons failed the same check (1.6 eV off, no better than no change), and oxynitrides, the interface's own dipole and the other properties are unchecked.", "properties": {"barrier for holes": {"bar": "missed, with an error in a change of 0.63 eV, where 0.5 was allowed and predicting no change gives 1.03", "least_change_taken_as_resolved": "0.65 eV"}}, "failed": {"barrier for electrons": "an error in a change of 1.63 eV, against a bar of 0.50 and 1.60 for predicting no change"}}, "known_limit": "Against 12 measured cases on GaN and SiC, ten of this method's conduction edges were within about 0.8 eV, as often high as low. MgO's was about 3 eV too low, and that of an oxide of Al and Ti 1.5 eV too high. So a change in the barrier for electrons between insulators was no better than predicting none.", "caveats": ["By our own rule, a cell is partly crystallised if its cations' strongest Bragg peak is over half a perfect crystal's. Glassy ones have 0.15 to 0.4 of it, and some lie between.", "The hybrid's gaps of these glasses can miss those of real films by about 2 eV either way. Silica's is 9.9 eV against a measured 8.9 (Afanas'ev and Stesmans, 2000), and MgO's barriers on GaN are 2.3 eV for holes and 0.1 for electrons, against a measured 1.2 and 2.8 (Supardan and colleagues, 2019)."], "quench_ps": 13.8, "partly_crystallised": false, "strongest_bragg_peak_of_the_cations": 0.223, "barriers_ev": {"electrons": 2.583, "holes": 1.749}, "r2scan_gap_at_one_k_point_ev": 2.389, "largest_force_left_ev_angstrom": 0.088, "structure_from_learned_potential": {"lattice_angstrom": [[9.567, 5.524, 0.0], [-9.567, 5.524, 0.0], [0.0, 0.0, 45.813]], "sites_fractional": [["Ga", 0.0032, 0.5061, 0.6121], ["Ga", 0.1685, 0.8457, 0.6151], ["Ga", 0.0004, 0.9994, 0.6105], ["Ga", 0.1663, 0.3338, 0.6113], ["Ga", 0.3352, 0.6679, 0.6144], ["Ga", 0.3416, 0.1713, 0.6087], ["Ga", 0.4985, 0.4969, 0.6107], ["Ga", 0.6652, 0.8348, 0.613], ["Ga", 0.4926, 0.9919, 0.6136], ["Ga", 0.6706, 0.3256, 0.6136], ["Ga", 0.8322, 0.6606, 0.6133], ["Ga", 0.8342, 0.1682, 0.6112], ["N", 0.1708, 0.6765, 0.6003], ["N", 0.3321, 0.0006, 0.5975], ["N", 0.1686, 0.1677, 0.5977], ["N", 0.3323, 0.5005, 0.5981], ["N", 0.4992, 0.8296, 0.5981], ["N", 0.512, 0.3382, 0.597], ["N", 0.6682, 0.667, 0.6002], ["N", 0.8341, 0.0007, 0.5986], ["N", 0.6622, 0.1573, 0.5985], ["N", 0.8321, 0.4965, 0.5985], ["N", 0.996, 0.8294, 0.5991], ["N", 0.0006, 0.3376, 0.5983], ["Ga", 0.1682, 0.669, 0.5569], ["Ga", 0.333, 0.9989, 0.5555], ["Ga", 0.1671, 0.1672, 0.5552], ["Ga", 0.3331, 0.5008, 0.5557], ["Ga", 0.4995, 0.8327, 0.5561], ["Ga", 0.5027, 0.3345, 0.5551], ["Ga", 0.6674, 0.6671, 0.5564], ["Ga", 0.8329, 0.9998, 0.5557], ["Ga", 0.6651, 0.1651, 0.556], ["Ga", 0.8325, 0.499, 0.556], ["Ga", 1.0, 0.832, 0.5561], ["Ga", 0.0001, 0.3343, 0.5556], ["N", 0.0, 0.5, 0.5418], ["N", 0.1667, 0.8333, 0.5418], ["N", 0.0, 0.0, 0.5418], ["N", 0.1667, 0.3333, 0.5418], ["N", 0.3333, 0.6667, 0.5418], ["N", 0.3333, 0.1667, 0.5418], ["N", 0.5, 0.5, 0.5418], ["N", 0.6667, 0.8333, 0.5418], ["N", 0.5, 0.0, 0.5418], ["N", 0.6667, 0.3333, 0.5418], ["N", 0.8333, 0.6667, 0.5418], ["N", 0.8333, 0.1667, 0.5418], ["Ga", 0.0, 0.5, 0.4991], ["Ga", 0.1667, 0.8333, 0.4991], ["Ga", 0.0, 0.0, 0.4991], ["Ga", 0.1667, 0.3333, 0.4991], ["Ga", 0.3333, 0.6667, 0.4991], ["Ga", 0.3333, 0.1667, 0.4991], ["Ga", 0.5, 0.5, 0.4991], ["Ga", 0.6667, 0.8333, 0.4991], ["Ga", 0.5, 0.0, 0.4991], ["Ga", 0.6667, 0.3333, 0.4991], ["Ga", 0.8333, 0.6667, 0.4991], ["Ga", 0.8333, 0.1667, 0.4991], ["N", 0.1667, 0.6667, 0.4851], ["N", 0.3333, 1.0, 0.4851], ["N", 0.1667, 0.1667, 0.4851], ["N", 0.3333, 0.5, 0.4851], ["N", 0.5, 0.8333, 0.4851], ["N", 0.5, 0.3333, 0.4851], ["N", 0.6667, 0.6667, 0.4851], ["N", 0.8333, 1.0, 0.4851], ["N", 0.6667, 0.1667, 0.4851], ["N", 0.8333, 0.5, 0.4851], ["N", 0.0, 0.8333, 0.4851], ["N", 1.0, 0.3333, 0.4851], ["Ga", 0.1667, 0.6667, 0.4424], ["Ga", 0.3333, 1.0, 0.4424], ["Ga", 0.1667, 0.1667, 0.4424], ["Ga", 0.3333, 0.5, 0.4424], ["Ga", 0.5, 0.8333, 0.4424], ["Ga", 0.5, 0.3333, 0.4424], ["Ga", 0.6667, 0.6667, 0.4424], ["Ga", 0.8333, 1.0, 0.4424], ["Ga", 0.6667, 0.1667, 0.4424], ["Ga", 0.8333, 0.5, 0.4424], ["Ga", 0.0, 0.8333, 0.4424], ["Ga", 1.0, 0.3333, 0.4424], ["N", 0.0, 0.5, 0.4284], ["N", 0.1667, 0.8333, 0.4284], ["N", 0.0, 0.0, 0.4284], ["N", 0.1667, 0.3333, 0.4284], ["N", 0.3333, 0.6667, 0.4284], ["N", 0.3333, 0.1667, 0.4284], ["N", 0.5, 0.5, 0.4284], ["N", 0.6667, 0.8333, 0.4284], ["N", 0.5, 0.0, 0.4284], ["N", 0.6667, 0.3333, 0.4284], ["N", 0.8333, 0.6667, 0.4284], ["N", 0.8333, 0.1667, 0.4284], ["Ga", 0.0, 0.5, 0.3857], ["Ga", 0.1667, 0.8333, 0.3857], ["Ga", 0.0, 0.0, 0.3857], ["Ga", 0.1667, 0.3333, 0.3857], ["Ga", 0.3333, 0.6667, 0.3857], ["Ga", 0.3333, 0.1667, 0.3857], ["Ga", 0.5, 0.5, 0.3857], ["Ga", 0.6667, 0.8333, 0.3857], ["Ga", 0.5, 0.0, 0.3857], ["Ga", 0.6667, 0.3333, 0.3857], ["Ga", 0.8333, 0.6667, 0.3857], ["Ga", 0.8333, 0.1667, 0.3857], ["N", 0.1667, 0.6667, 0.3717], ["N", 0.3333, 1.0, 0.3717], ["N", 0.1667, 0.1667, 0.3717], ["N", 0.3333, 0.5, 0.3717], ["N", 0.5, 0.8333, 0.3717], ["N", 0.5, 0.3333, 0.3717], ["N", 0.6667, 0.6667, 0.3717], ["N", 0.8333, 1.0, 0.3717], ["N", 0.6667, 0.1667, 0.3717], ["N", 0.8333, 0.5, 0.3717], ["N", 0.0, 0.8333, 0.3717], ["N", 1.0, 0.3333, 0.3717], ["H", 0.3333, 1.0, 0.3494], ["H", 0.1667, 0.1667, 0.3494], ["H", 0.3333, 0.5, 0.3494], ["H", 0.5, 0.8333, 0.3494], ["H", 0.6667, 0.6667, 0.3494], ["H", 0.6667, 0.1667, 0.3494], ["H", 0.8333, 0.5, 0.3494], ["H", 0.0, 0.8333, 0.3494], ["H", 1.0, 0.3333, 0.3494], ["Ga", 0.0003, 0.4988, 0.0022], ["Ga", 0.1618, 0.8279, 0.9981], ["Ga", 0.9965, 0.9977, 0.0019], ["Ga", 0.1571, 0.3321, 0.9988], ["Ga", 0.3364, 0.6695, 0.9988], ["Ga", 0.3223, 0.1607, 0.9987], ["Ga", 0.4963, 0.5, 0.0033], ["Ga", 0.6682, 0.8342, 0.9965], ["Ga", 0.4957, 0.9991, 0.9988], ["Ga", 0.6651, 0.3316, 0.0015], ["Ga", 0.8224, 0.6608, 0.0021], ["Ga", 0.8274, 0.1682, 0.0012], ["N", 0.1682, 0.6661, 0.0141], ["N", 0.3276, 0.9964, 0.0127], ["N", 0.1617, 0.1693, 0.014], ["N", 0.3255, 0.4971, 0.0132], ["N", 0.5038, 0.8365, 0.0128], ["N", 0.4935, 0.328, 0.0131], ["N", 0.6634, 0.6703, 0.0155], ["N", 0.83, 0.0006, 0.0131], ["N", 0.6584, 0.162, 0.0151], ["N", 0.8328, 0.4993, 0.0148], ["N", 0.995, 0.8278, 0.0136], ["N", 0.9952, 0.3311, 0.0152], ["Ga", 0.1678, 0.6674, 0.0564], ["Ga", 0.3329, 0.9994, 0.0558], ["Ga", 0.1666, 0.1679, 0.0565], ["Ga", 0.3312, 0.4997, 0.0563], ["Ga", 0.5014, 0.8342, 0.0557], ["Ga", 0.4987, 0.3317, 0.0564], ["Ga", 0.6668, 0.6686, 0.0573], ["Ga", 0.8319, 0.9994, 0.0562], ["Ga", 0.6651, 0.1653, 0.057], ["Ga", 0.8335, 0.4999, 0.0572], ["Ga", 0.0002, 0.8324, 0.0565], ["Ga", 0.9998, 0.3327, 0.0572], ["N", 0.0, 0.5, 0.0707], ["N", 0.1667, 0.8333, 0.0707], ["N", 0.0, 0.0, 0.0707], ["N", 0.1667, 0.3333, 0.0707], ["N", 0.3333, 0.6667, 0.0707], ["N", 0.3333, 0.1667, 0.0707], ["N", 0.5, 0.5, 0.0707], ["N", 0.6667, 0.8333, 0.0707], ["N", 0.5, 0.0, 0.0707], ["N", 0.6667, 0.3333, 0.0707], ["N", 0.8333, 0.6667, 0.0707], ["N", 0.8333, 0.1667, 0.0707], ["Ga", 0.0, 0.5, 0.1134], ["Ga", 0.1667, 0.8333, 0.1134], ["Ga", 0.0, 0.0, 0.1134], ["Ga", 0.1667, 0.3333, 0.1134], ["Ga", 0.3333, 0.6667, 0.1134], ["Ga", 0.3333, 0.1667, 0.1134], ["Ga", 0.5, 0.5, 0.1134], ["Ga", 0.6667, 0.8333, 0.1134], ["Ga", 0.5, 0.0, 0.1134], ["Ga", 0.6667, 0.3333, 0.1134], ["Ga", 0.8333, 0.6667, 0.1134], ["Ga", 0.8333, 0.1667, 0.1134], ["N", 0.1667, 0.6667, 0.1274], ["N", 0.3333, 1.0, 0.1274], ["N", 0.1667, 0.1667, 0.1274], ["N", 0.3333, 0.5, 0.1274], ["N", 0.5, 0.8333, 0.1274], ["N", 0.5, 0.3333, 0.1274], ["N", 0.6667, 0.6667, 0.1274], ["N", 0.8333, 1.0, 0.1274], ["N", 0.6667, 0.1667, 0.1274], ["N", 0.8333, 0.5, 0.1274], ["N", 0.0, 0.8333, 0.1274], ["N", 1.0, 0.3333, 0.1274], ["Ga", 0.1667, 0.6667, 0.1701], ["Ga", 0.3333, 1.0, 0.1701], ["Ga", 0.1667, 0.1667, 0.1701], ["Ga", 0.3333, 0.5, 0.1701], ["Ga", 0.5, 0.8333, 0.1701], ["Ga", 0.5, 0.3333, 0.1701], ["Ga", 0.6667, 0.6667, 0.1701], ["Ga", 0.8333, 1.0, 0.1701], ["Ga", 0.6667, 0.1667, 0.1701], ["Ga", 0.8333, 0.5, 0.1701], ["Ga", 0.0, 0.8333, 0.1701], ["Ga", 1.0, 0.3333, 0.1701], ["N", 0.0, 0.5, 0.184], ["N", 0.1667, 0.8333, 0.184], ["N", 0.0, 0.0, 0.184], ["N", 0.1667, 0.3333, 0.184], ["N", 0.3333, 0.6667, 0.184], ["N", 0.3333, 0.1667, 0.184], ["N", 0.5, 0.5, 0.184], ["N", 0.6667, 0.8333, 0.184], ["N", 0.5, 0.0, 0.184], ["N", 0.6667, 0.3333, 0.184], ["N", 0.8333, 0.6667, 0.184], ["N", 0.8333, 0.1667, 0.184], ["Ga", 0.0, 0.5, 0.2268], ["Ga", 0.1667, 0.8333, 0.2268], ["Ga", 0.0, 0.0, 0.2268], ["Ga", 0.1667, 0.3333, 0.2268], ["Ga", 0.3333, 0.6667, 0.2268], ["Ga", 0.3333, 0.1667, 0.2268], ["Ga", 0.5, 0.5, 0.2268], ["Ga", 0.6667, 0.8333, 0.2268], ["Ga", 0.5, 0.0, 0.2268], ["Ga", 0.6667, 0.3333, 0.2268], ["Ga", 0.8333, 0.6667, 0.2268], ["Ga", 0.8333, 0.1667, 0.2268], ["N", 0.1667, 0.6667, 0.2407], ["N", 0.3333, 1.0, 0.2407], ["N", 0.1667, 0.1667, 0.2407], ["N", 0.3333, 0.5, 0.2407], ["N", 0.5, 0.8333, 0.2407], ["N", 0.5, 0.3333, 0.2407], ["N", 0.6667, 0.6667, 0.2407], ["N", 0.8333, 1.0, 0.2407], ["N", 0.6667, 0.1667, 0.2407], ["N", 0.8333, 0.5, 0.2407], ["N", 0.0, 0.8333, 0.2407], ["N", 1.0, 0.3333, 0.2407], ["H", 0.3333, 1.0, 0.263], ["H", 0.1667, 0.1667, 0.263], ["H", 0.3333, 0.5, 0.263], ["H", 0.5, 0.8333, 0.263], ["H", 0.6667, 0.6667, 0.263], ["H", 0.6667, 0.1667, 0.263], ["H", 0.8333, 0.5, 0.263], ["H", 0.0, 0.8333, 0.263], ["H", 1.0, 0.3333, 0.263], ["O", 0.1146, 0.0799, 0.9185], ["B", 0.7546, 0.2186, 0.6661], ["O", 0.3476, 0.0857, 0.8235], ["O", 0.7254, 0.1796, 0.6941], ["O", 0.1566, 0.9019, 0.6542], ["O", 0.3696, 0.6978, 0.9595], ["Sc", 0.7439, 0.6172, 0.8867], ["B", 0.0431, 0.4011, 0.9466], ["Sc", 0.4611, 0.1283, 0.7863], ["O", 0.1454, 0.801, 0.7929], ["B", 0.755, 0.6238, 0.7571], ["B", 0.8252, 0.5548, 0.8388], ["Sc", 0.4819, 0.7881, 0.809], ["O", 0.1596, 0.0726, 0.6909], ["O", 0.5297, 0.6492, 0.8214], ["Sc", 0.2991, 0.4806, 0.6797], ["B", 0.6438, 0.5685, 0.95], ["Sc", 0.6519, 0.8336, 0.7395], ["O", 0.9909, 0.446, 0.8584], ["Sc", 0.075, 0.7946, 0.8772], ["B", 0.27, 0.8029, 0.7941], ["B", 0.9255, 0.5794, 0.6656], ["B", 0.3255, 0.011, 0.7263], ["O", 0.0106, 0.4357, 0.7857], ["O", 0.9221, 0.582, 0.6963], ["Sc", 0.0161, 0.1762, 0.6763], ["B", 0.5641, 0.0308, 0.9325], ["O", 0.396, 0.1344, 0.7096], ["O", 0.3413, 0.4146, 0.8188], ["O", 0.71, 0.5003, 0.7706], ["O", 0.2092, 0.7111, 0.8538], ["O", 0.364, 0.2735, 0.8797], ["O", 0.3279, 0.6451, 0.6546], ["O", 0.4524, 0.5073, 0.8638], ["Sc", 0.5231, 0.7041, 0.9282], ["O", 0.4282, 0.7021, 0.7518], ["O", 0.6839, 0.3232, 0.9621], ["B", 0.2015, 0.3082, 0.7329], ["O", 0.8488, 0.4077, 0.7332], ["Sc", 0.0655, 0.2252, 0.9089], ["O", 0.5427, 0.9221, 0.915], ["O", 0.2671, 0.2301, 0.7325], ["O", 0.4644, 0.8539, 0.8523], ["O", 0.8911, 0.0018, 0.7975], ["B", 0.3435, 0.3814, 0.8756], ["B", 0.7613, 0.9817, 0.8021], ["O", 0.2397, 0.4019, 0.755], ["Sc", 0.6753, 0.9638, 0.8791], ["B", 0.9242, 0.9705, 0.7693], ["O", 0.8725, 0.6958, 0.7398], ["Sc", 0.4968, 0.4434, 0.7484], ["O", 0.1898, 0.1883, 0.8026], ["B", 0.1202, 0.9927, 0.665], ["O", 0.6525, 0.9079, 0.7839], ["O", 0.26, 0.6695, 0.7973], ["Sc", 0.1382, 0.9999, 0.8114], ["O", 0.8099, 0.1936, 0.962], ["O", 0.7775, 0.616, 0.9618], ["O", 0.2619, 0.8804, 0.7143], ["O", 0.0258, 0.9351, 0.7709], ["O", 0.8552, 0.9709, 0.7454], ["Sc", 0.1656, 0.5421, 0.887], ["Sc", 0.859, 0.9098, 0.924], ["O", 0.6911, 0.8014, 0.894], ["O", 0.9013, 0.6861, 0.8516], ["O", 0.9272, 0.7762, 0.9086], ["O", 0.7321, 0.0263, 0.829], ["O", 0.0641, 0.6213, 0.739], ["B", 0.6999, 0.138, 0.8323], ["O", 0.0067, 0.9923, 0.9617], ["O", 0.6608, 0.846, 0.6524], ["O", 0.8703, 0.0731, 0.9002], ["B", 0.3176, 0.3021, 0.8012], ["Sc", 0.3624, 0.8148, 0.6817], ["O", 0.6188, 0.4446, 0.7137], ["Sc", 0.3047, 0.7935, 0.9317], ["O", 0.8393, 0.6292, 0.6549], ["B", 0.9464, 0.5336, 0.7236], ["O", 0.3542, 0.3106, 0.6876], ["B", 0.4463, 0.525, 0.8338], ["O", 0.1207, 0.307, 0.7096], ["B", 0.4059, 0.3216, 0.6602], ["B", 0.3376, 0.8265, 0.863], ["O", 0.5538, 0.8499, 0.6989], ["B", 0.6461, 0.8308, 0.6813], ["Sc", 0.7944, 0.3741, 0.7786], ["O", 0.3855, 0.205, 0.6472], ["O", 0.2739, 0.611, 0.7112], ["Sc", 0.6383, 0.2708, 0.7156], ["O", 0.2643, 0.1267, 0.9601], ["O", 0.7179, 0.4565, 0.8554], ["O", 0.0103, 0.4902, 0.9611], ["O", 0.0043, 0.5391, 0.6518], ["O", 0.4616, 0.4585, 0.6504], ["O", 0.4008, 0.9117, 0.7935], ["O", 0.145, 0.7912, 0.9588], ["B", 0.7223, 0.2359, 0.9508], ["O", 0.3184, 0.9143, 0.8826], ["O", 0.6218, 0.5762, 0.921], ["Sc", 0.9599, 0.6369, 0.9367], ["O", 0.1104, 0.3329, 0.9576], ["O", 0.5221, 0.5323, 0.9643], ["O", 0.3479, 0.6633, 0.9051], ["O", 0.2999, 0.0164, 0.7553], ["O", 0.0179, 0.385, 0.9166], ["O", 0.2187, 0.3762, 0.8832], ["Sc", 0.0965, 0.8212, 0.749], ["Sc", 0.7563, 0.6309, 0.6993], ["O", 0.6786, 0.2009, 0.8094], ["O", 0.4262, 0.3095, 0.7844], ["Sc", 0.8095, 0.3605, 0.8804], ["O", 0.0169, 0.0145, 0.6515], ["O", 0.7288, 0.7949, 0.698], ["O", 0.6582, 0.1674, 0.9241], ["O", 0.4371, 0.9418, 0.6507], ["O", 0.1231, 0.9705, 0.8559], ["O", 0.8476, 0.1822, 0.6523], ["O", 0.4807, 0.9972, 0.9571], ["O", 0.6115, 0.2231, 0.7565], ["O", 0.1515, 0.3256, 0.6518], ["O", 0.8193, 0.5005, 0.9077], ["Sc", 0.0608, 0.5553, 0.8207], ["B", 0.1372, 0.0677, 0.9476], ["O", 0.4499, 0.5554, 0.7148], ["Sc", 0.1792, 0.5427, 0.7593], ["O", 0.6522, 0.6599, 0.7547], ["Sc", 0.3252, 0.0933, 0.865], ["B", 0.391, 0.6296, 0.7261], ["O", 0.7048, 0.2975, 0.6527], ["O", 0.1147, 0.6769, 0.9083], ["B", 0.2933, 0.1835, 0.7046], ["O", 0.8693, 0.5269, 0.8135], ["O", 0.6944, 0.835, 0.9559], ["O", 0.6925, 0.161, 0.8615]]}, "structure_after_r2scan": {"lattice_angstrom": [[9.567, 5.524, 0.0], [-9.567, 5.524, 0.0], [0.0, 0.0, 45.813]], "sites_fractional": [["Ga", 0.0049, 0.5059, 0.6121], ["Ga", 0.1704, 0.8465, 0.6149], ["Ga", 0.0023, 0.0001, 0.6105], ["Ga", 0.1688, 0.3347, 0.6116], ["Ga", 0.3367, 0.6676, 0.6151], ["Ga", 0.3431, 0.1721, 0.6091], ["Ga", 0.5005, 0.4975, 0.611], ["Ga", 0.6669, 0.8346, 0.6126], ["Ga", 0.495, 0.9924, 0.6139], ["Ga", 0.6727, 0.3256, 0.6141], ["Ga", 0.8347, 0.6613, 0.6132], ["Ga", 0.8364, 0.1685, 0.611], ["N", 0.1728, 0.6768, 0.6005], ["N", 0.3348, 0.0017, 0.5977], ["N", 0.1703, 0.1684, 0.5978], ["N", 0.3347, 0.5013, 0.5983], ["N", 0.5002, 0.8295, 0.5984], ["N", 0.5141, 0.3387, 0.5973], ["N", 0.6702, 0.667, 0.6001], ["N", 0.8357, 0.0008, 0.5986], ["N", 0.6645, 0.1583, 0.5987], ["N", 0.8336, 0.4964, 0.5986], ["N", 0.9978, 0.8301, 0.599], ["N", 0.0031, 0.338, 0.5983], ["Ga", 0.1687, 0.6692, 0.557], ["Ga", 0.3334, 0.9992, 0.5557], ["Ga", 0.1673, 0.1674, 0.5553], ["Ga", 0.3333, 0.501, 0.5559], ["Ga", 0.4993, 0.8326, 0.5562], ["Ga", 0.5031, 0.3346, 0.5553], ["Ga", 0.6676, 0.667, 0.5564], ["Ga", 0.8331, 0.9999, 0.5557], ["Ga", 0.6652, 0.1652, 0.5561], ["Ga", 0.8326, 0.4989, 0.5561], ["Ga", 0.0001, 0.8322, 0.556], ["Ga", 0.0006, 0.3345, 0.5556], ["N", 0.0, 0.5, 0.5418], ["N", 0.1667, 0.8333, 0.5418], ["N", 0.0, 0.0, 0.5418], ["N", 0.1667, 0.3333, 0.5418], ["N", 0.3333, 0.6667, 0.5418], ["N", 0.3333, 0.1667, 0.5418], ["N", 0.5, 0.5, 0.5418], ["N", 0.6667, 0.8333, 0.5418], ["N", 0.5, 0.0, 0.5418], ["N", 0.6667, 0.3333, 0.5418], ["N", 0.8333, 0.6667, 0.5418], ["N", 0.8333, 0.1667, 0.5418], ["Ga", 0.0, 0.5, 0.4991], ["Ga", 0.1667, 0.8333, 0.4991], ["Ga", 0.0, 0.0, 0.4991], ["Ga", 0.1667, 0.3333, 0.4991], ["Ga", 0.3333, 0.6667, 0.4991], ["Ga", 0.3333, 0.1667, 0.4991], ["Ga", 0.5, 0.5, 0.4991], ["Ga", 0.6667, 0.8333, 0.4991], ["Ga", 0.5, 0.0, 0.4991], ["Ga", 0.6667, 0.3333, 0.4991], ["Ga", 0.8333, 0.6667, 0.4991], ["Ga", 0.8333, 0.1667, 0.4991], ["N", 0.1667, 0.6667, 0.4851], ["N", 0.3333, 1.0, 0.4851], ["N", 0.1667, 0.1667, 0.4851], ["N", 0.3333, 0.5, 0.4851], ["N", 0.5, 0.8333, 0.4851], ["N", 0.5, 0.3333, 0.4851], ["N", 0.6667, 0.6667, 0.4851], ["N", 0.8333, 1.0, 0.4851], ["N", 0.6667, 0.1667, 0.4851], ["N", 0.8333, 0.5, 0.4851], ["N", 0.0, 0.8333, 0.4851], ["N", 1.0, 0.3333, 0.4851], ["Ga", 0.1667, 0.6667, 0.4424], ["Ga", 0.3333, 1.0, 0.4424], ["Ga", 0.1667, 0.1667, 0.4424], ["Ga", 0.3333, 0.5, 0.4424], ["Ga", 0.5, 0.8333, 0.4424], ["Ga", 0.5, 0.3333, 0.4424], ["Ga", 0.6667, 0.6667, 0.4424], ["Ga", 0.8333, 1.0, 0.4424], ["Ga", 0.6667, 0.1667, 0.4424], ["Ga", 0.8333, 0.5, 0.4424], ["Ga", 0.0, 0.8333, 0.4424], ["Ga", 1.0, 0.3333, 0.4424], ["N", 0.0, 0.5, 0.4284], ["N", 0.1667, 0.8333, 0.4284], ["N", 0.0, 0.0, 0.4284], ["N", 0.1667, 0.3333, 0.4284], ["N", 0.3333, 0.6667, 0.4284], ["N", 0.3333, 0.1667, 0.4284], ["N", 0.5, 0.5, 0.4284], ["N", 0.6667, 0.8333, 0.4284], ["N", 0.5, 0.0, 0.4284], ["N", 0.6667, 0.3333, 0.4284], ["N", 0.8333, 0.6667, 0.4284], ["N", 0.8333, 0.1667, 0.4284], ["Ga", 0.0, 0.5, 0.3857], ["Ga", 0.1667, 0.8333, 0.3857], ["Ga", 0.0, 0.0, 0.3857], ["Ga", 0.1667, 0.3333, 0.3857], ["Ga", 0.3333, 0.6667, 0.3857], ["Ga", 0.3333, 0.1667, 0.3857], ["Ga", 0.5, 0.5, 0.3857], ["Ga", 0.6667, 0.8333, 0.3857], ["Ga", 0.5, 0.0, 0.3857], ["Ga", 0.6667, 0.3333, 0.3857], ["Ga", 0.8333, 0.6667, 0.3857], ["Ga", 0.8333, 0.1667, 0.3857], ["N", 0.1667, 0.6667, 0.3717], ["N", 0.3333, 1.0, 0.3717], ["N", 0.1667, 0.1667, 0.3717], ["N", 0.3333, 0.5, 0.3717], ["N", 0.5, 0.8333, 0.3717], ["N", 0.5, 0.3333, 0.3717], ["N", 0.6667, 0.6667, 0.3717], ["N", 0.8333, 1.0, 0.3717], ["N", 0.6667, 0.1667, 0.3717], ["N", 0.8333, 0.5, 0.3717], ["N", 0.0, 0.8333, 0.3717], ["N", 1.0, 0.3333, 0.3717], ["H", 0.3333, 1.0, 0.3494], ["H", 0.1667, 0.1667, 0.3494], ["H", 0.3333, 0.5, 0.3494], ["H", 0.5, 0.8333, 0.3494], ["H", 0.6667, 0.6667, 0.3494], ["H", 0.6667, 0.1667, 0.3494], ["H", 0.8333, 0.5, 0.3494], ["H", 0.0, 0.8333, 0.3494], ["H", 1.0, 0.3333, 0.3494], ["Ga", 0.0017, 0.4992, 0.0017], ["Ga", 0.1636, 0.8288, 0.9982], ["Ga", 0.9977, 0.999, 0.0016], ["Ga", 0.1585, 0.3335, 0.9988], ["Ga", 0.3378, 0.6706, 0.9987], ["Ga", 0.3229, 0.1619, 0.9984], ["Ga", 0.4977, 0.5014, 0.0028], ["Ga", 0.6695, 0.8353, 0.9964], ["Ga", 0.4974, 0.0003, 0.9985], ["Ga", 0.6661, 0.3324, 0.0013], ["Ga", 0.824, 0.6619, 0.0019], ["Ga", 0.8287, 0.1693, 0.0011], ["N", 0.1693, 0.6665, 0.0139], ["N", 0.3293, 0.998, 0.0125], ["N", 0.1626, 0.1701, 0.0141], ["N", 0.3276, 0.4984, 0.0132], ["N", 0.505, 0.8377, 0.0128], ["N", 0.4946, 0.3291, 0.0129], ["N", 0.6649, 0.6711, 0.0154], ["N", 0.8313, 0.0017, 0.0131], ["N", 0.6597, 0.1631, 0.015], ["N", 0.8343, 0.5001, 0.0146], ["N", 0.9964, 0.8291, 0.0134], ["N", 0.9962, 0.3322, 0.0152], ["Ga", 0.1678, 0.6672, 0.0563], ["Ga", 0.3331, 0.9996, 0.0557], ["Ga", 0.1666, 0.1681, 0.0565], ["Ga", 0.3314, 0.4998, 0.0562], ["Ga", 0.5016, 0.8345, 0.0556], ["Ga", 0.4987, 0.3318, 0.0562], ["Ga", 0.667, 0.6687, 0.0572], ["Ga", 0.832, 0.9995, 0.0561], ["Ga", 0.6651, 0.1653, 0.0569], ["Ga", 0.8339, 0.5001, 0.0571], ["Ga", 0.0002, 0.8325, 0.0564], ["Ga", 0.9998, 0.333, 0.0571], ["N", 0.0, 0.5, 0.0707], ["N", 0.1667, 0.8333, 0.0707], ["N", 0.0, 0.0, 0.0707], ["N", 0.1667, 0.3333, 0.0707], ["N", 0.3333, 0.6667, 0.0707], ["N", 0.3333, 0.1667, 0.0707], ["N", 0.5, 0.5, 0.0707], ["N", 0.6667, 0.8333, 0.0707], ["N", 0.5, 0.0, 0.0707], ["N", 0.6667, 0.3333, 0.0707], ["N", 0.8333, 0.6667, 0.0707], ["N", 0.8333, 0.1667, 0.0707], ["Ga", 0.0, 0.5, 0.1134], ["Ga", 0.1667, 0.8333, 0.1134], ["Ga", 0.0, 0.0, 0.1134], ["Ga", 0.1667, 0.3333, 0.1134], ["Ga", 0.3333, 0.6667, 0.1134], ["Ga", 0.3333, 0.1667, 0.1134], ["Ga", 0.5, 0.5, 0.1134], ["Ga", 0.6667, 0.8333, 0.1134], ["Ga", 0.5, 0.0, 0.1134], ["Ga", 0.6667, 0.3333, 0.1134], ["Ga", 0.8333, 0.6667, 0.1134], ["Ga", 0.8333, 0.1667, 0.1134], ["N", 0.1667, 0.6667, 0.1274], ["N", 0.3333, 1.0, 0.1274], ["N", 0.1667, 0.1667, 0.1274], ["N", 0.3333, 0.5, 0.1274], ["N", 0.5, 0.8333, 0.1274], ["N", 0.5, 0.3333, 0.1274], ["N", 0.6667, 0.6667, 0.1274], ["N", 0.8333, 1.0, 0.1274], ["N", 0.6667, 0.1667, 0.1274], ["N", 0.8333, 0.5, 0.1274], ["N", 0.0, 0.8333, 0.1274], ["N", 1.0, 0.3333, 0.1274], ["Ga", 0.1667, 0.6667, 0.1701], ["Ga", 0.3333, 1.0, 0.1701], ["Ga", 0.1667, 0.1667, 0.1701], ["Ga", 0.3333, 0.5, 0.1701], ["Ga", 0.5, 0.8333, 0.1701], ["Ga", 0.5, 0.3333, 0.1701], ["Ga", 0.6667, 0.6667, 0.1701], ["Ga", 0.8333, 1.0, 0.1701], ["Ga", 0.6667, 0.1667, 0.1701], ["Ga", 0.8333, 0.5, 0.1701], ["Ga", 0.0, 0.8333, 0.1701], ["Ga", 1.0, 0.3333, 0.1701], ["N", 0.0, 0.5, 0.184], ["N", 0.1667, 0.8333, 0.184], ["N", 0.0, 0.0, 0.184], ["N", 0.1667, 0.3333, 0.184], ["N", 0.3333, 0.6667, 0.184], ["N", 0.3333, 0.1667, 0.184], ["N", 0.5, 0.5, 0.184], ["N", 0.6667, 0.8333, 0.184], ["N", 0.5, 0.0, 0.184], ["N", 0.6667, 0.3333, 0.184], ["N", 0.8333, 0.6667, 0.184], ["N", 0.8333, 0.1667, 0.184], ["Ga", 0.0, 0.5, 0.2268], ["Ga", 0.1667, 0.8333, 0.2268], ["Ga", 0.0, 0.0, 0.2268], ["Ga", 0.1667, 0.3333, 0.2268], ["Ga", 0.3333, 0.6667, 0.2268], ["Ga", 0.3333, 0.1667, 0.2268], ["Ga", 0.5, 0.5, 0.2268], ["Ga", 0.6667, 0.8333, 0.2268], ["Ga", 0.5, 0.0, 0.2268], ["Ga", 0.6667, 0.3333, 0.2268], ["Ga", 0.8333, 0.6667, 0.2268], ["Ga", 0.8333, 0.1667, 0.2268], ["N", 0.1667, 0.6667, 0.2407], ["N", 0.3333, 1.0, 0.2407], ["N", 0.1667, 0.1667, 0.2407], ["N", 0.3333, 0.5, 0.2407], ["N", 0.5, 0.8333, 0.2407], ["N", 0.5, 0.3333, 0.2407], ["N", 0.6667, 0.6667, 0.2407], ["N", 0.8333, 1.0, 0.2407], ["N", 0.6667, 0.1667, 0.2407], ["N", 0.8333, 0.5, 0.2407], ["N", 0.0, 0.8333, 0.2407], ["N", 1.0, 0.3333, 0.2407], ["H", 0.3333, 1.0, 0.263], ["H", 0.1667, 0.1667, 0.263], ["H", 0.3333, 0.5, 0.263], ["H", 0.5, 0.8333, 0.263], ["H", 0.6667, 0.6667, 0.263], ["H", 0.6667, 0.1667, 0.263], ["H", 0.8333, 0.5, 0.263], ["H", 0.0, 0.8333, 0.263], ["H", 1.0, 0.3333, 0.263], ["O", 0.114, 0.0872, 0.9183], ["B", 0.7624, 0.2198, 0.6663], ["O", 0.3577, 0.0897, 0.8224], ["O", 0.7391, 0.1833, 0.6946], ["O", 0.1602, 0.9051, 0.6538], ["O", 0.3718, 0.6975, 0.9595], ["Sc", 0.7539, 0.6227, 0.8873], ["B", 0.0487, 0.4019, 0.9465], ["Sc", 0.4744, 0.1275, 0.7863], ["O", 0.1541, 0.8061, 0.7938], ["B", 0.774, 0.6432, 0.757], ["B", 0.8285, 0.5554, 0.8396], ["Sc", 0.4868, 0.7703, 0.7982], ["O", 0.1653, 0.0765, 0.6905], ["O", 0.5671, 0.6918, 0.8255], ["Sc", 0.3061, 0.4834, 0.6815], ["B", 0.6485, 0.5693, 0.9497], ["Sc", 0.6782, 0.8556, 0.7384], ["O", 0.9897, 0.4495, 0.8586], ["Sc", 0.0843, 0.8038, 0.8775], ["B", 0.2752, 0.8017, 0.795], ["B", 0.934, 0.5832, 0.6656], ["B", 0.3376, 0.0167, 0.7258], ["O", 0.005, 0.4338, 0.7869], ["O", 0.9398, 0.5958, 0.6962], ["Sc", 0.0232, 0.1802, 0.6764], ["B", 0.568, 0.0323, 0.932], ["O", 0.4036, 0.141, 0.7097], ["O", 0.4067, 0.4753, 0.8056], ["O", 0.7241, 0.5163, 0.7698], ["O", 0.2159, 0.7139, 0.8533], ["O", 0.3613, 0.2753, 0.8774], ["O", 0.3309, 0.6459, 0.6555], ["O", 0.4449, 0.5011, 0.8578], ["Sc", 0.5248, 0.7001, 0.9288], ["O", 0.4552, 0.7166, 0.7535], ["O", 0.6841, 0.3232, 0.962], ["B", 0.2004, 0.3048, 0.7333], ["O", 0.8612, 0.4175, 0.7326], ["Sc", 0.0632, 0.2233, 0.904], ["O", 0.5447, 0.9237, 0.9144], ["O", 0.263, 0.2247, 0.7327], ["O", 0.4713, 0.8612, 0.853], ["O", 0.9081, 0.02, 0.7968], ["B", 0.3379, 0.3798, 0.8705], ["B", 0.7767, 0.9987, 0.8016], ["O", 0.2223, 0.3879, 0.7566], ["Sc", 0.665, 0.9519, 0.8768], ["B", 0.9461, 0.9907, 0.769], ["O", 0.8914, 0.713, 0.7399], ["Sc", 0.5252, 0.4549, 0.7495], ["O", 0.2265, 0.2323, 0.811], ["B", 0.1253, 0.9968, 0.6647], ["O", 0.6713, 0.9281, 0.7822], ["O", 0.2586, 0.6646, 0.7959], ["Sc", 0.1564, 0.0304, 0.8124], ["O", 0.8103, 0.1935, 0.9619], ["O", 0.7821, 0.6185, 0.9615], ["O", 0.2739, 0.8869, 0.7137], ["O", 0.0512, 0.9602, 0.7714], ["O", 0.8807, 0.9906, 0.7444], ["Sc", 0.1703, 0.5461, 0.8865], ["Sc", 0.86, 0.9146, 0.9236], ["O", 0.6907, 0.7991, 0.8945], ["O", 0.9138, 0.6856, 0.852], ["O", 0.9335, 0.7818, 0.9086], ["O", 0.7497, 0.0434, 0.8282], ["O", 0.0743, 0.6306, 0.7397], ["B", 0.7047, 0.1437, 0.8319], ["O", 0.007, 0.9954, 0.9614], ["O", 0.6593, 0.8387, 0.652], ["O", 0.8687, 0.0713, 0.8977], ["B", 0.349, 0.3298, 0.7999], ["Sc", 0.3724, 0.8176, 0.6823], ["O", 0.6373, 0.4584, 0.7128], ["Sc", 0.3094, 0.7947, 0.9317], ["O", 0.8477, 0.6329, 0.6549], ["B", 0.9584, 0.5447, 0.7236], ["O", 0.3618, 0.3158, 0.6886], ["B", 0.475, 0.5551, 0.8302], ["O", 0.13, 0.3148, 0.7089], ["B", 0.4094, 0.3251, 0.6608], ["B", 0.3447, 0.8308, 0.8626], ["O", 0.5657, 0.8553, 0.6991], ["B", 0.6553, 0.835, 0.681], ["Sc", 0.7984, 0.3796, 0.7786], ["O", 0.383, 0.2069, 0.6476], ["O", 0.2902, 0.6206, 0.714], ["Sc", 0.651, 0.2805, 0.714], ["O", 0.2645, 0.1321, 0.9598], ["O", 0.7195, 0.4607, 0.8563], ["O", 0.0124, 0.4906, 0.9604], ["O", 0.0057, 0.5345, 0.6519], ["O", 0.4671, 0.4619, 0.651], ["O", 0.4085, 0.9067, 0.7941], ["O", 0.1505, 0.794, 0.9587], ["B", 0.7236, 0.2366, 0.9507], ["O", 0.3203, 0.9162, 0.8825], ["O", 0.626, 0.5737, 0.9207], ["Sc", 0.9662, 0.6411, 0.9368], ["O", 0.1165, 0.3375, 0.9584], ["O", 0.5266, 0.5353, 0.9639], ["O", 0.3512, 0.6613, 0.9051], ["O", 0.3153, 0.0186, 0.7551], ["O", 0.0256, 0.3846, 0.9163], ["O", 0.2138, 0.3765, 0.8777], ["Sc", 0.1131, 0.8327, 0.7505], ["Sc", 0.7756, 0.6446, 0.699], ["O", 0.681, 0.2044, 0.8085], ["O", 0.436, 0.3039, 0.7824], ["Sc", 0.8104, 0.3594, 0.8814], ["O", 0.0208, 0.018, 0.6514], ["O", 0.7458, 0.8077, 0.6972], ["O", 0.6613, 0.1699, 0.9237], ["O", 0.4466, 0.9465, 0.6514], ["O", 0.1364, 0.9813, 0.8553], ["O", 0.8529, 0.1826, 0.6519], ["O", 0.4852, 0.9987, 0.9568], ["O", 0.6197, 0.2352, 0.7551], ["O", 0.1601, 0.33, 0.6522], ["O", 0.8265, 0.5038, 0.9081], ["Sc", 0.061, 0.5628, 0.8218], ["B", 0.1372, 0.0745, 0.9474], ["O", 0.4553, 0.5524, 0.7185], ["Sc", 0.1644, 0.5283, 0.7602], ["O", 0.6726, 0.6801, 0.7546], ["Sc", 0.3414, 0.0998, 0.8644], ["B", 0.4044, 0.6343, 0.729], ["O", 0.7078, 0.2965, 0.6535], ["O", 0.1195, 0.6806, 0.9079], ["B", 0.2976, 0.1867, 0.705], ["O", 0.8667, 0.5261, 0.8137], ["O", 0.6955, 0.8361, 0.9558], ["O", 0.69, 0.1641, 0.8607]]}, "definitions": "The barrier for holes is the channel's valence edge less the insulator's, and that for electrons is the insulator's conduction edge less the channel's. By our own rule, the glass's valence edge passes over one filled level for every 20 anions, which in oxides usually puts it 0.2 to 0.7 eV under the highest, and with nitrogen can put it further. Its conduction edge passes over up to as many empty levels that are spread over fewer than ten atoms.", "run_times": ["r²SCAN and HSE06 on the channel's crystal (4 atoms): 11 s on 16 vCPUs (Intel Xeon).", "melt, quench and vibrations of the glass with PET-MAD, 6 runs (120 atoms): 2,685 to 4,186 s each on 4 vCPUs (AMD EPYC).", "r²SCAN relaxation of the glass in the DFT code, 6 runs (120 atoms): 204 to 570 s each on 16 vCPUs (AMD EPYC, Intel Xeon).", "levels of the glass in the DFT code, once with HSE06 and twice with dielectric-dependent PBE0, 6 runs (120 atoms): 371 to 1,030 s each on 16 vCPUs (AMD EPYC, Intel Xeon).", "melt and quench of the insulator on the channel with PET-MAD, 10 runs (302 atoms): 877 to 1,706 s each on 16 vCPUs (AMD EPYC, Intel Xeon).", "r²SCAN relaxation of the stack in the DFT code, 10 runs (392 atoms): 403 to 826 s each on 16 vCPUs (AMD EPYC, Intel Xeon)."]}